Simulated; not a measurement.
{"formula": "Cs2NaZrBr6", "space_group": "Fm-3m", "property": "electric field gradients and quadrupole couplings", "method": {"name": "r²SCAN+rVV10", "program": "dft", "known_error": "In our tests on 74 crystals, none a known magnet or with a U, 83 quadrupole couplings lay typically 10% from the measured ones, but small ones can be far off, and in four salts with nearly degenerate d orbitals Fe's Mössbauer splittings were mostly 1.6 to 3 times too large."}, "notes": ["The gradients are for atoms at rest. Vzz is the tensor's principal value of largest size. A coupling is the size of eQVzz/h, for the isotope's tabulated quadrupole moment Q (Stone, IAEA, INDC(NDS)-0833, 2021).", "The remaining notes are on the crystal's structure and ground state.", "Without a U, the gap in r²SCAN+rVV10 of a compound with moments on an open d shell can be several times too narrow.", "r²SCAN+rVV10 can choose the wrong magnetic order, or give one to a crystal that really has none."], "caution": "The crystal's structure or ground state is in some doubt; see the notes after the results.", "structure": {"cell": {"a": 11.066}, "sites": [["Cs", "8c", 0.25, 0.25, 0.25], ["Na", "4a", 0, 0, 0], ["Zr", "4b", 0.5, 0.5, 0.5], ["Br", "24e", 0.2567, 0, 0]], "relaxed_in": "r²SCAN+rVV10", "starting_structure": "a calculated one from the Alexandria database"}, "values": {"sites": {"Cs": {"Vzz_1e21_V_per_m2": -1.03, "asymmetry": 0.27, "isotope": "133Cs", "quadrupole_coupling_size_MHz": 0.085, "highest_NQR_line_MHz": 0.018}, "Na": {"Vzz_1e21_V_per_m2": -0.072, "asymmetry": 0.09, "isotope": "23Na", "quadrupole_coupling_size_MHz": 0.182, "highest_NQR_line_MHz": 0.091}, "Zr": {"Vzz_1e21_V_per_m2": 11.2, "asymmetry": 0.18, "isotope": "91Zr", "quadrupole_coupling_size_MHz": 47.6, "highest_NQR_line_MHz": 14.2}, "Br": {"Vzz_1e21_V_per_m2": 12.9, "asymmetry": 0.45, "Vzz_axis": "along ⟨100⟩ (along its bonds to Na and Zr)", "isotope": "79Br", "quadrupole_coupling_size_MHz": 96.1, "highest_NQR_line_MHz": 49.6}}}, "ground_state": {"method": "r²SCAN+rVV10", "program": "dft", "energy_above_hull_meV_per_atom": 31, "magnetic_order": "antiferromagnetic"}, "notes_on_the_results": {"notes": ["By Löwdin's projections, Br's p orbital along the axis of Vzz holds 1.76 electrons, and the two across it 1.86 each on average. These counts move charge from anions to cations, so they compare only between sites with like neighbours, and to about 0.03 electron. In our tests an imbalance of under 0.2 electron followed the gradient poorly.", "The gradients are those of the magnetic state, whose order, uneven filling of the orbitals or slight distortion can give a site a gradient or an asymmetry that the structure's symmetry forbids. Where it makes a site's atoms differ, the largest is given. Vzz runs from +12.2 to +12.9 at Br. An NQR line leaves out the hyperfine field of that order, which would split it.", "The remaining notes are on the crystal's structure and ground state.", "A distortion to a lower symmetry strains the crystal by up to 1.0% and shifts atoms by up to 0.02 Å, which is averaged out in the structure that is given."]}, "run_times": {"this_property": ["r²SCAN+rVV10 single point with electric field gradients (20 atoms, 64 k-points, spin-polarised): 1.8 min on 16 vCPUs (Intel Xeon).", "r²SCAN+rVV10 single point (20 atoms, 64 k-points, spin-polarised): 1.9 min on 16 vCPUs (Intel Xeon).", "Together these used 59 vCPU-minutes."]}}